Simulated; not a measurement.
{"formula": "TlTaOBr2Cl2", "space_group": "C2", "property": "effective masses", "method": {"name": "r²SCAN+rVV10 without spin–orbit coupling or phonons, as the bare bands' conductivity masses, averaged over each edge's carriers at 300 K", "program": "The DFT code and BoltzTraP2 26.3.1", "known_error": "In our tests against HSE06 with spin–orbit coupling, r²SCAN's mean masses were 8% off for the electrons of 12 semiconductors and 13% off for the holes of nine, which were mostly too light."}, "notes": ["The layers lie in the bc plane.", "A carrier's mass is the harmonic mean over directions.", "The distance to the next band is the least at one k-point, among the states within 0.1 eV of the edge.", "Spin–orbit coupling on its heavy atoms can change the masses markedly.", "Values are capped at 50 mₑ. A heavier mass is only rough, and the interpolation's noise can make it far too light.", "Coordinates of k are in the reciprocal axes of the conventional cell.", "The remaining notes are on the crystal's structure and ground state.", "The gap of a halide in r²SCAN+rVV10 is typically 25 to 35% too narrow, by our tests."], "structure": {"cell": {"a": 12.869, "b": 3.882, "c": 7.509, "beta": 105.99}, "sites": [["Tl", "2a", 0, 0, 0], ["Ta", "2b", 0, 0.4732, 0.5], ["O", "2b", 0, -0.0013, 0.5], ["Br", "4c", 0.1461, 0.5053, 0.3312], ["Cl", "4c", 0.1356, 0.5055, 0.7909]], "relaxed_in": "r²SCAN+rVV10", "starting_structure": "a calculated one from the Open Quantum Materials Database"}, "values": {"electron_mass_mₑ": 0.96, "electron_masses_by_direction_mₑ": {"along c": 0.44, "along b": 1.2, "normal to the bc plane": "over 50"}, "electron_mass_within_layers_mₑ": 0.65, "electron_density_of_states_mass_mₑ": 2.8, "effective_density_of_conduction_states_at_300_K_per_cm3": 1.2e+20, "conduction_bottom_at": "zone-boundary point k = (0.5, 0.5, 0)", "distance_to_the_next_conduction_band_eV": 2.2, "hole_mass_mₑ": 0.65, "hole_masses_by_direction_mₑ": {"at 4° from the normal to the ab plane": 0.34, "at 4° from a": 1.1, "along b": 1.4}, "hole_mass_within_layers_mₑ": 0.58, "hole_density_of_states_mass_mₑ": 0.75, "effective_density_of_valence_states_at_300_K_per_cm3": 1.6e+19, "valence_top_at": "zone-boundary point k = (0, 0, 0.5)", "distance_to_the_next_valence_band_eV": 0.52}, "ground_state": {"method": "r²SCAN+rVV10", "program": "dft", "energy_above_hull_meV_per_atom": 7, "magnetic_order": "none"}, "notes_on_the_results": {"notes": ["Electrons, whose edge lies at the zone-boundary point k = (0.5, 0.5, 0): 0.44 mₑ along c, 1.22 along b and 85 normal to the bc plane, with a harmonic mean of 0.96. Within the layers the mass runs from 0.44 mₑ along c to 1.22 along b, with a harmonic mean of 0.65. Their density-of-states mass, with all bands and valleys, is 2.80 mₑ. At the edge's own wavevector, the next band lies 2.44 eV higher. Among the states within 0.1 eV of the edge, that vertical distance falls to about 2.20 eV."]}, "run_times": {"this_property": ["r²SCAN+rVV10 single point with band energies, 2 runs (7 atoms, 60 k-points): 10 s (bands at 1 k-point) and 48 s (bands at 86 k-points) on 4 vCPUs (Intel Xeon).", "r²SCAN+rVV10 single point with band energies, 4 runs (7 atoms, 60 k-points): from 12 s (bands at 260 k-points) to 16 s (bands at 320 k-points) on 16 vCPUs (Intel Xeon), summing to 56 s.", "BoltzTraP2, band interpolation and Boltzmann transport (7 atoms, 2 bands, 607 irreducible k-points): 9 s on 4 vCPUs (AMD EPYC).", "Together these used 19 vCPU-minutes."]}}